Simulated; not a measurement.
{"formula": "La2ZnSn", "space_group": "P2_1/m", "property": "Mössbauer parameters", "of": {"nucleus": "119Sn"}, "method": {"name": "r²SCAN", "program": "dft", "known_error": "These runs use the DFT code's usual PAW data, as the ground state did."}, "notes": ["The parameters are for atoms at rest. Velocities are for the γ ray of 23.87 keV. The splitting has the sign of eQVzz, for the excited level's tabulated quadrupole moment Q of −132 mb (Stone, IAEA, INDC(NDS)-0833, 2021).", "The hyperfine field rests on the calculated magnetic order, leaves out its orbital and dipolar parts, and isn't given as a value. At Sb in Pd₂MnSb it was 15% too large (Phys. Rev. C 13, OSTI 7362589).", "The isomer shift is against CaSnO₃ or SnO₂, from the density at the nucleus by a straight line that is fitted to the measured shifts of 27 sites. How well it ranks similar crystals hasn't been tested.", "Spin–orbit coupling is left out, which can move the gradients at and beside Sn. In our tests it moved some heavy elements' by next to nothing, and Bi's in Bi₂Se₃ by over half.", "The gradients are those of the magnetic state, whose order, uneven filling of the orbitals or slight distortion can give a site a gradient or an asymmetry that the structure's symmetry forbids.", "The remaining notes are on the crystal's structure and ground state.", "r²SCAN can give a metal moments that are too large, or that the real one lacks, and can choose the wrong order."], "values": {"sites": {"Sn": {"isomer_shift_mm_per_s": 1.85, "quadrupole_splitting_mm_per_s": -0.48, "Vzz_1e21_V_per_m2": 5.34, "asymmetry": 0.75, "Vzz_axis": "along b", "contact_hyperfine_field_T": null}}}, "structure": {"cell": {"a": 6.42, "b": 4.42, "c": 9.119, "beta": 110.4}, "sites": [["La", "2e", 0.203, 0.25, 0.4164], ["La", "2e", 0.7256, 0.25, 0.9394], ["Zn", "2e", 0.153, 0.25, 0.7863], ["Sn", "2e", 0.6379, 0.25, 0.2909]], "relaxed_in": "r²SCAN", "starting_structure": "a calculated one from the Alexandria database"}, "ground_state": {"method": "r²SCAN", "program": "dft", "energy_above_hull_meV_per_atom": 53, "magnetic_order": "antiferromagnetic"}, "notes_on_the_results": {"notes": ["At Sn the calculation gives a contact hyperfine field of size 4.4 T."]}, "run_times": {"this_property": ["r²SCAN single point with electric field gradients (16 atoms, 384 k-points, spin-polarised): 3.3 min on 16 vCPUs (Intel Xeon).", "r²SCAN single point with electric field gradients on a coarser k-mesh as a check (16 atoms, 192 k-points, spin-polarised): 94 s on 16 vCPUs (Intel Xeon).", "Together these used 78 vCPU-minutes."]}}